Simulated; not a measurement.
{"step": "N2* → 2 N*", "covered_by": "N*, 6 in the cell, or 6.0 a nm²", "face": "Rh(111)", "about": "Part of a network of reactions for the thermal atomic layer deposition of Rh on itself. The slab was cut from the crystal at rev-vdW-DF2's lattice (a = 3.811 Å), and is 6.6 Å thick, with its lowest 50% of atoms held. In rev-vdW-DF2's tests of this slab with Cl, CO and an adatom, a finer k-mesh than the energies' moved an energy of adsorption by up to 0.01 eV (0.6%), a wider cell (where the site was the same) by 0.04 eV (2.1%), and more held layers by 0.06 eV (3.0%), where the percentages are of those energies' mean size. The clean slab has no moment in rev-vdW-DF2, but r²SCAN+rVV10 has a magnetic state that is 3 meV an atom lower, which isn't used.", "method": "Plane-wave PAW DFT in our DFT code. rev-vdW-DF2 made the structures and vibrations, from starts that learned potentials proposed, and r²SCAN+rVV10, optB88-vdW and RPBE are single points on those structures. optB88-vdW is close kin to rev-vdW-DF2, so their agreement shows little. RPBE has no dispersion, so it binds large fragments too weakly, to the slab and to each other. A star marks what is adsorbed. Energies are electronic, with no zero-point energy unless they say so. PET-MAD ran with D3 dispersion. The slab is Rh64, with its lowest 32 atoms held, in a cell of 1.01 nm² by 22.5 Å, with a dipole correction. Its k-mesh is 2×2 shifted for structures and 3×3 shifted for energies, which are extrapolated from a Gaussian smearing of 0.2 eV. Each energy had a search for lower electronic states. rev-vdW-DF2's also tested for a magnet, and the other methods have spin only where it found one. In a bond or a structure the slab's atoms are marked (s) and the layer's (l), and z is from the slab's highest atom under the layer alone. Atoms count as bonded within 1.22 times the sum of their covalent radii plus 0.1 Å, and hollows of different stacking aren't told apart. Wavenumbers are with the slab held still, so by the reduced mass the stretch of a bond to one of its atoms is too low, by up to about half where that atom is much the lighter. The layer is held still too, so the stretch of a heavy atom's bond to one of its light atoms can be several times too low. The layer's copies are spectators, and whatever the equation names is added to them. Every structure has that same count, which stay whole on the slab but are arranged anew, and its energy is taken against the layer alone, as its own search arranged it, which needn't be the lowest way. What is added can squeeze the spectators into the rest of a small cell, which can cost more than on a wide face at this coverage. Only a metal atom that is added, bare or in a complex, may bond to spectators, and not if one of its ligands is their like. Any other bond to one counts as another species, and so as another step. Whether such a layer would form, or last at a process's temperature, isn't tested here. Each reactant and product is at its lowest found, in a cell of its own with the whole layer.", "the_layer_alone_in_rev-vdW-DF2": {"copies_by_their_bonds": {"N to 3 Rh": 6}}, "search": "The learned potential PET-MAD began 18 scans and 40 guesses with the bonds half made, tried tops in 112 further arrangements of the spectators, and refined the lowest. DFT tried 3 of its lowest paths, and a lower one may exist. Moves between sites, of the spectators too, are taken to be faster than the step.", "known_errors": ["Against 15 barriers of small molecules on Ru, Rh, Ir and NiAl, derived from measurements (three are those of functionals that match molecular beams, one of them RPBE), the mean absolute error was 0.41 eV (46% of the mean size) in rev-vdW-DF2, 0.50 (55%) in r²SCAN+rVV10, 0.35 (39%) in optB88-vdW and 0.16 (18%) in RPBE. On average rev-vdW-DF2 put the 7 from the gas 0.56 eV (77%) too low, the 5 splittings on the surface 0.29 eV (31%) too low and the 3 recombinations 0.28 eV (22%) too high. In rev-vdW-DF2, 29 differences between them of over 0.2 eV (0.87 on average) were 58% off, and 86% had the right sign. So rev-vdW-DF2 missed our pass mark (0.2 eV and 25%, with differences under 50% off and 85% right in sign). RPBE met it. Trends between faces are barely tested. No measured case had a halogen, a precursor or a large ligand, or was on Mo or a silicide.", "That check is of clean faces. Among spectators only two values were checked, water's binding among O on Ru and CO's barrier to burning among O on Rh (with 0.44 of a layer, against the measured 0.5), and the mean absolute error was 0.18 eV (20% of the mean size) in rev-vdW-DF2, 0.33 (37%) in r²SCAN+rVV10, 0.18 (21%) in optB88-vdW and 0.27 (30%) in RPBE. These are too few for a pass.", "A lower arrangement may exist. A fragment that is no step's reactant has seldom had such a start.", "Of 161 random states and tops on covered faces, a search twice as long from another seed found one lower by over 0.1 eV for 29 (18%), by 1.12 eV at most, and only a higher one for 25. It found one for 1 of the 2 that had none.", "In 14 random cases with no spin in the narrower cells, VASP's r²SCAN+rVV10 gave the saddles' heights over their two ends within 0.008 eV of this program's on average (1.0% of their mean size), and 0.04 eV at worst."], "outcome": "The top is a saddle that was converged on DFT's forces, with a negative curvature along its mode. DFT relaxations from its two sides gave the structures before and after it. Those could stop at 0.05 eV/Å, so either may be a shelf and no true minimum.", "top_above_the_reactants_eV": {"covered": {"rev-vdW-DF2": 3.06, "r²SCAN+rVV10": 3.15, "optB88-vdW": 3.15, "RPBE": 3.36, "range": "0.30 eV, 9% of their mean size (0.09 eV without RPBE)"}, "clean": {"rev-vdW-DF2": 2.19, "r²SCAN+rVV10": 2.21, "optB88-vdW": 2.34, "RPBE": 2.58}}, "top_above_the_free_molecule_eV": {"covered": {"rev-vdW-DF2": 2.47, "r²SCAN+rVV10": 2.43, "optB88-vdW": 2.58, "RPBE": 3.28, "range": "0.85 eV, 32% of their mean size (0.15 eV without RPBE)", "signs": "agree"}, "clean": {"rev-vdW-DF2": 1.55, "r²SCAN+rVV10": 1.45, "optB88-vdW": 1.71, "RPBE": 2.37}}, "top_above_the_products_eV": {"covered": {"rev-vdW-DF2": 1.87, "r²SCAN+rVV10": 2.03, "optB88-vdW": 1.82, "RPBE": 1.79, "range": "0.24 eV, 13% of their mean size (0.21 eV without RPBE)"}, "clean": {"rev-vdW-DF2": 2.54, "r²SCAN+rVV10": 2.75, "optB88-vdW": 2.53, "RPBE": 2.45}}, "reaction_energy_eV": {"covered": {"rev-vdW-DF2": 1.19, "r²SCAN+rVV10": 1.12, "optB88-vdW": 1.33, "RPBE": 1.57, "range": "0.45 eV, 35% of their mean size (0.21 eV without RPBE)", "signs": "agree"}, "clean": {"rev-vdW-DF2": -0.35, "r²SCAN+rVV10": -0.54, "optB88-vdW": -0.19, "RPBE": 0.13}}, "rise_of_the_top_from_the_clean_face_eV": {"r²SCAN+rVV10": 0.98, "optB88-vdW": 0.87, "RPBE": 0.9, "signs": "agree"}, "rates": {"about": "By transition-state theory, at kT/h over the highest in free energy of the top and the two sides, with no tunnelling, diffusion or count of equivalent paths. Where two fragments meet, a constant is per site, and is to be multiplied by both coverages. The adsorbate's atoms vibrate harmonically on a rigid slab, with imaginary modes and those under 50 cm⁻¹ raised to that, which understates the entropy of what is loosely bound. They leave out the layer's own vibrations and the entropy of its arrangements.", "°C": [200, 300, 400], "forward": {"rev-vdW-DF2_zero_point_change_to_the_top_eV": -0.07, "rev-vdW-DF2_prefactor_over_the_top_at_300_°C_per_s": "4.7e+11", "log10_rate_constant_per_s": {"rev-vdW-DF2": [-20.1, -14.6, -10.7], "r²SCAN+rVV10": [-21.1, -15.4, -11.4], "optB88-vdW": [-21.1, -15.4, -11.4], "RPBE": [-23.3, -17.2, -12.9], "range": [3.2, 2.6, 2.2], "range_without_RPBE": [1.0, 0.8, 0.7]}}, "backward": {"rev-vdW-DF2_zero_point_change_to_the_top_eV": -0.05, "rev-vdW-DF2_prefactor_over_the_top_at_300_°C_per_s": "1.4e+13", "log10_rate_constant_per_s": {"rev-vdW-DF2": [-6.3, -2.8, -0.4], "r²SCAN+rVV10": [-8.0, -4.3, -1.6], "optB88-vdW": [-5.7, -2.4, 0.0], "RPBE": [-5.4, -2.1, 0.2], "range": [2.6, 2.2, 1.8], "range_without_RPBE": [2.3, 1.9, 1.6]}}, "from_the_gas": {"about": "Of an ideal gas that is trapped at every collision, and then either leaves or takes this step, on 15 sites a nm². It assumes a free way to where the path begins, which may be a ready hole in the layer, so the real chance may be orders of magnitude lower.", "collisions_per_site_and_s_at_10_Pa": [15000.0, 14000.0, 13000.0], "log10_chance_per_collision_if_the_way_in_is_free": {"rev-vdW-DF2": [-29.9, -25.2, -21.9], "r²SCAN+rVV10": [-29.4, -24.9, -21.7], "optB88-vdW": [-31.0, -26.2, -22.7], "RPBE": [-38.4, -32.3, -28.0], "range": [9.0, 7.4, 6.3], "range_without_RPBE": [1.6, 1.3, 1.0]}}}, "in_rev-vdW-DF2": {"apart": {"N2*": "N to 1 Rh", "N*": "N to 3 Rh"}, "along_the_path": {"before": {"eV_against_the_top_on_the_structures_mesh": -2.47, "parting_N1–N2_Å": 1.14, "bonded": "N to 1 Rh (×2)"}, "top": {"eV_against_the_top_on_the_structures_mesh": 0.0, "parting_N1–N2_Å": 1.84, "bonded": "N to 3 Rh; N to 2 Rh"}, "after": {"eV_against_the_top_on_the_structures_mesh": -1.36, "parting_N1–N2_Å": 2.76, "bonded": "N to 3 Rh (×2)"}}, "at_the_top": {"bonds_to_the_slab_Å": {"N1–Rh(s)": [1.88, 2.06, 2.07], "N2–Rh(s)": [1.88, 1.94]}, "bader_charge_e": -0.96, "bader_charges_e": {"N1": -0.54, "N2": -0.42}, "work_function_eV": {"the_layer_alone": 6.04, "with_it": 6.2}, "wavenumbers_cm-1": "523i 261 345 445 545 573", "to_the_nearest_spectators_Å": ["N2–N(l) 3.11", "N2–N(l) 3.32", "N1–N(l) 3.39"], "structure_Å": "N1 0.00 0.00 1.05; N2 1.83 -0.01 1.28; Rh(s) -1.44 1.00 -0.04; Rh(s) -0.19 -1.34 -0.26; Rh(s) 1.23 1.06 -0.23; Rh(s) 2.44 -1.33 0.09; N(l) 2.41 -3.04 0.95; N(l) 5.14 0.12 1.01; N(l) -2.84 1.85 0.95"}}, "run_times": ["a search for a fragment's layers with the learned potential PET-MAD (84 atoms): 974 s on 16 vCPUs (AMD EPYC).", "anneals by molecular dynamics, and relaxations with a learned potential, and not DFT (70 atoms): 98 s on one shared H100.", "relaxations with a learned potential, and not DFT (70 atoms): 1 s on one shared H100.", "rev-vdW-DF2 relaxation of a slab in our DFT code, 5 runs (70 atoms): 39 to 164 s each on 16 vCPUs (AMD EPYC, Intel Xeon).", "rev-vdW-DF2 single point on a slab in our DFT code, with a search for lower electronic states, 3 runs (70 to 72 atoms): 51 to 427 s each on 16 vCPUs (AMD EPYC, Intel Xeon).", "a search for a fragment's poses with the learned potential PET-MAD (66 atoms): 75 s on 16 vCPUs (AMD EPYC).", "a search for a step's saddles with the learned potential PET-MAD, 2 runs (66 to 72 atoms): 383 to 1,968 s each on 16 vCPUs (AMD EPYC, Intel Xeon).", "a search for a fragment's poses among spectators with the learned potential PET-MAD (72 atoms): 195 s on 16 vCPUs (Intel Xeon).", "rev-vdW-DF2 search for a saddle and its ends in our DFT code, with the learned potential PET-MAD choosing the steps (72 atoms): 1,233 s on 16 vCPUs (Intel Xeon).", "r²SCAN+rVV10 single point on a slab in our DFT code, with a search for lower electronic states, 2 runs (70 to 72 atoms): 325 to 370 s each on 16 vCPUs (Intel Xeon).", "optB88-vdW single point on a slab in our DFT code, with a search for lower electronic states, 2 runs (70 to 72 atoms): 36 to 51 s each on 16 vCPUs (AMD EPYC).", "RPBE single point on a slab in our DFT code, with a search for lower electronic states, 2 runs (70 to 72 atoms): 36 to 38 s each on 16 vCPUs (AMD EPYC).", "rev-vdW-DF2 force constants of an adsorbate by finite differences in our DFT code (72 atoms): 408 s on 16 vCPUs (Intel Xeon)."]}